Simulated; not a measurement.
{"formula": "Ag2Al2SeS3", "space_group": "C2", "property": "point defect", "of": {"defect": "Ag vacancy"}, "method": {"name": "DD-RSH-CAM supercell at one k-point, with the atoms held where r²SCAN left them after a search in PBEsol, and corrected for its size", "program": "VASP 6.6.1, with our DFT code for the band gap and the permittivities, and pydefect 0.10.1 for the correction", "known_error": "This sort of defect wasn't checked systematically, but donors' levels deeper than 0.1 eV were 0.4 eV from measured ones on average, and anion vacancies' 0.2 eV."}, "notes": ["Charges from +1 to −1 were calculated, in a supercell of 48 atoms whose images lie 10.5 Å apart. There, at one mean-value k-point, away from Γ, VASP relaxed six defect structures with PBEsol, and then, with r²SCAN, the best at each charge that the defect held. A relaxation stops, often at its first step in the second functional, once it is predicted to gain under 4 meV more in the first or 8 meV in the second, and that gain is counted. One that runs out of steps may have up to 50 meV left. The size correction (after Kumagai and Oba) uses a static permittivity of 7.7 to 8.0 by axis.", "The remaining notes are on the crystal's structure and ground state.", "r²SCAN puts Cu's and Ag's filled d levels too high, so such a compound's gap is typically 0.6 to 1.1 eV too narrow, and can close."], "caution": "Some of these results are doubtful; see the notes after them.", "values": {"stable_charges": null, "transition_levels": null}, "structure": {"cell": {"a": 11.923, "b": 5.751, "c": 5.847, "beta": 118.53}, "sites": [["Ag", "4c", 0.1339, 0, 0.871], ["Al", "4c", 0.127, 0.5177, 0.3822], ["Se", "2a", 0, 0.2957, 0], ["S", "2b", 0, 0.7198, 0.5], ["S", "4c", 0.2508, 0.267, 0.7026]], "relaxed_in": "r²SCAN", "starting_structure": "a calculated one from the Open Quantum Materials Database"}, "ground_state": {"method": "r²SCAN", "program": "our DFT code", "energy_above_hull_meV_per_atom": 3, "magnetic_order": "none"}, "notes_on_the_results": {"notes": ["VASP then ran DD-RSH-CAM on two of the defect's structures and on the perfect cell, with the atoms held. Those are the states that were stable in r²SCAN or might become so, and the hybrid hasn't tested any other charge. The valence-band top is the perfect cell's highest level, moved by r²SCAN's step from its k-point to the true top, and the gap of 3.6 eV is DD-RSH-CAM's by our DFT code. DD-RSH-CAM's share of exact exchange falls from 100% at short range to 18% at long range, which is the inverse of the crystal's electronic permittivity, and is half way between at 0.4 Å.", "Its levels in DD-RSH-CAM aren't settled, since at a charge of 0 a carrier has a wide orbital, which in so small a cell gains up to 0.3 eV too much by exchange with itself.", "Counting from the valence-band top, the study from r²SCAN's energies, in HSE06's gap of 2.9 eV, has (0/−1) at 0.47 eV. That puts (0/−1) 2.44 eV below HSE06's conduction-band bottom. That study's energy at a charge of 0 isn't plain r²SCAN's, whose self-interaction tends to spread a carrier. The trapped hole's energy is taken from its orbital, as calculated in the same structure without that carrier.", "These further numbers aren't settled. By DD-RSH-CAM's own states, at 0 and −1, (0/−1) lies 0.53 eV above the valence-band top. The energy of so spread a hole depends on the cell. At its one k-point, the perfect crystal's highest filled level lies 0.02 eV below the valence-band top, and the hole gains up to 0.32 eV by exchange with itself."]}, "run_times": {"this_property": ["Our DFT code, r²SCAN DFPT permittivity and Born charges with their ground state (8 atoms, 96 k-points, further k-points of its own for the field's response): 19 s on 16 vCPUs (AMD EPYC).", "Our DFT code, RPA@r²SCAN dielectric matrix at one q-point with its ground state (8 atoms, 4 k-points, 735 empty bands, 150 eV screening cutoff): 15 s on 16 vCPUs (AMD EPYC).", "Our DFT code, DD-RSH-CAM single point (8 atoms, 60 k-points): 66 s on 16 vCPUs (AMD EPYC).", "Our DFT code, DD-RSH-CAM's screened stand-in single point with band energies (8 atoms, 60 k-points, bands at 3 k-points): 76 s on 16 vCPUs (AMD EPYC).", "Our DFT code, r²SCAN single point (8 atoms, 60 k-points): 9 s on 4 vCPUs (AMD EPYC).", "Our DFT code, HSE06 single point with band energies (8 atoms, 60 k-points, bands at 3 k-points): 57 s on 16 vCPUs (AMD EPYC).", "Our DFT code, r²SCAN single point with band energies (8 atoms, 5×5×5 k-mesh, bands at 4 k-points): 13 s on 4 vCPUs (AMD EPYC).", "Our DFT code, r²SCAN DFPT Γ-point phonons, permittivity and Born charges with their ground state (8 atoms, 96 k-points, further k-points of its own for the field's response): 37 s on 16 vCPUs (AMD EPYC).", "pydefect, finite-size charge corrections, 9 runs: 2 to 3 s each on 4 vCPUs (AMD EPYC), summing to 20 s.", "Its runs, timed or not, include those on the perfect crystal, and the semilocal search for the defect's structures."]}}